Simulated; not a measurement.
{"formula": "CaV3O7", "space_group": "Pnma", "property": "vacancy", "of": {"defect": "V vacancy", "charge": 0}, "method": {"name": "r²SCAN+U (U = 1 eV on V) supercell, relaxed in a fixed cell", "program": "dft"}, "notes": ["Those differ slightly, which adds to the error of any difference between the runs, and can by itself fail a check.", "Only the neutral defect was calculated, though in a crystal with a gap a charged one may cost less.", "An element's sites are numbered in the order in which the structure lists them.", "The remaining notes are on the crystal's structure and ground state.", "r²SCAN+U can choose the wrong magnetic order, or give one to a crystal that really has none.", "A U can give moments to a compound with one d electron that really has none, as it does the metal SrVO₃, and VO₂, whose ions really pair."], "caution": "The crystal's structure or ground state is in some doubt; see the notes after the results.", "structure": {"cell": {"a": 10.517, "b": 10.344, "c": 5.275}, "sites": [["Ca", "4c", 0.0818, 0.25, 0.1933], ["V", "4c", 0.2893, 0.25, 0.7026], ["V", "8d", 0.1865, 0.5214, 0.7113], ["O", "4c", 0.4433, 0.25, 0.6872], ["O", "8d", 0.0401, 0.5683, 0.7298], ["O", "8d", 0.22, 0.1198, 0.4698], ["O", "8d", 0.226, 0.12, 0.9454]], "relaxed_in": "r²SCAN+U (U = 1 eV on V)", "starting_structure": "a measured one from the Crystallography Open Database"}, "values": {"formation_energy_with_its_atom_put_in_its_element_eV": null, "element_as": null, "change_of_net_moment_muB": null}, "ground_state": {"method": "r²SCAN+U", "program": "dft", "energy_above_hull_meV_per_atom": 1, "magnetic_order": "antiferromagnetic", "kind_of_order_is_decided_in_this_method": false}, "notes_on_the_results": {"notes": ["Its energy isn't settled. Of the 49 atoms over 5.0 Å away, it moves 9 by more than the 0.5 Å that is allowed. The largest such move is Ca's 0.87 Å, so the supercell may be too small for it, or the crystal unstable. In a supercell of 88 atoms that repeats every 10.5 Å, the calculation gave 5.71 eV for the vacancy on V2, against V's fitted energy. The cell's net moment changed by 1.00 μB. A lone vacancy's energy in this crystal may be very different, so nothing here counts as a value. A learned potential (PET-OMat) gave DFT its first guess. Three further starting structures for DFT, on one of the sites, had a new bond or two between the vacancy's anions. Those gave no clearly lower form.", "The remaining notes are on the crystal's structure and ground state.", "The magnetic order is undecided, since the lowest states are too close to rank with confidence."]}, "run_times": {"this_property": ["The learned potential PET-OMat, relaxations of a supercell with a vacancy (87 atoms, 2 defect positions): 3.5 min on 16 vCPUs (Intel Xeon).", "r²SCAN+U relaxation in a fixed cell, 14 runs (4 k-points, spin-polarised): from 1.8 min (88 atoms, 8 steps) to 11 min (87 atoms, 21 steps) on 16 vCPUs (AMD EPYC), summing to 75 min.", "r²SCAN+U single point (44 atoms, 8 k-points, spin-polarised): 32 s on 4 vCPUs (AMD EPYC).", "r²SCAN+U single point, 4 runs (spin-polarised): from 34 s (44 atoms, 54 k-points) to 4.0 min (87 atoms, 3×3×3 k-mesh) on 16 vCPUs (AMD EPYC), summing to 11 min.", "r²SCAN+U relaxation in a fixed cell, 3 runs (87 atoms, 4 k-points, spin-polarised): from 13 min (9 steps) to 22 min (17 steps) on 16 vCPUs (AMD EPYC), summing to 50 min.", "Together these used 37 vCPU-hours.", "Its runs, timed or not, include those on the perfect crystal, but not any shared ones behind its element's energy."]}}